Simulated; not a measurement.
{"material": "Ce(001) on LaScO₃(100) (orthorhombic perovskite structure)", "family": "metal films on oxides and halides", "design": {"metal": "Ce(001)", "substrate": "LaScO3(100)"}, "interface": "Ce(001) on LaScO₃(100) (orthorhombic perovskite structure)", "metal_structure": "fcc", "model": "A clean film on a clean face, at 0 K. It is strained to a common cell with at least six of its atoms to a layer, and never to a smaller one or a multiple of that, even where the two lattices match, so it usually meets the face at many different sites. The work of adhesion is the work to part them, or twice the metal's surface energy if that is less. The contact angle follows from it by the Young–Dupré equation.", "method": "r²SCAN+rVV10 with PAW at 450 eV, in the DFT code. The learned potential PET-MAD searched for the face's reconstruction and the film's placing, and DFT relaxed the lowest that it found, with the ceramic's lower half held and the film's outer layers rigid. There is no dipole correction. Each material's crystal and surface energy, and an insulator's band edges, were calculated once beforehand, and aren't among this design's timed runs.", "check_against_measurements": {"summary": "The work of adhesion was compared with published wetting, mostly read at second hand (Harding 1970, Ogino 1973, Li 1992, Gladkikh 2015, and others). Nearly all is of liquid drops, whose works were divided by 0.78, the median ratio of the liquids' measured tensions to the calculated surface energies. On 46 pairs, changes were 0.73 J/m² off, against 0.84 for predicting none, but changes of substrate alone were no better than predicting none, and Fe, Co and Ni on silica came out about 1 J/m² too low. So the least change is supported only for a change of metal. A single contact angle, fitted to all pairs, does better, at 0.60. Pairs that reacted in the laboratory were left out, though some are allowed here, such as Ti on MgO. The angle was not scored, and the height and the barrier are unchecked. Three pairs that were found later, on Y₂O₃ and BaTiO₃, were missed by 0.4 to 0.6 J/m², and leave those figures nearly as they are. Only 16 of the listed crystals were compared, so the rest are unchecked, as are films of Sb, Bi and compounds.", "properties": {"work of adhesion": {"bar": "missed, with an error in a change of 0.73 J/m² where at most 0.45 was allowed, and 73% of signs right where 80% were needed", "least_change_taken_as_resolved": "0.8 J/m²"}}, "failed": {"a work of adhesion's change between two substrates": "an error in a change of 0.68 J/m², against a bar of 0.45 and 0.60 for predicting no change"}}, "caution": "Some of these results are doubtful; see the notes after them.", "work_of_adhesion_J_per_m2": 1.63, "work_to_part_J_per_m2": 1.63, "work_to_part_before_sides_relax_J_per_m2": 2.52, "work_to_part_by_PET_MAD_J_per_m2": 1.5, "given_back_as_sides_relax_J_per_m2": {"film": 0.27, "ceramic": 0.62}, "contact_angle_degrees": 83, "metal_surface_energy_J_per_m2": 1.46, "ceramic_surface_energy_mean_of_both_faces_J_per_m2": 1.45, "first_layer_above_highest_ceramic_atom_angstrom": 1.71, "first_layer_to_nearest_ceramic_atom": {"Ce–O": {"least_angstrom": 2.34, "mean_angstrom": 2.65, "film_atoms": 9, "film_atoms_near_the_least": 7, "near_means_within_angstrom": 0.35}, "Ce–La": {"least_angstrom": 3.49, "mean_angstrom": 3.72, "film_atoms": 9, "film_atoms_near_the_least": 7, "near_means_within_angstrom": 0.35}, "Ce–Sc": {"least_angstrom": 3.19, "mean_angstrom": 3.72, "film_atoms": 9, "film_atoms_near_the_least": 5, "near_means_within_angstrom": 0.35}}, "in_the_top_angstrom_of_a_cell_of_the_bare_face": "4 O, 1 La and 2 Sc", "area_angstrom2": 91.4, "film_principal_strains": [0.0062, -0.0541], "angle_as_laid_between_film_shortest_in_plane_bond_and_face_shortest_repeat_degrees": 35.5, "k_mesh": [3, 3, 1], "electron_barrier_with_HSE06_edges_eV": 1.27, "ceramic_HSE06_gap_on_its_mesh_eV": 5.86, "barrier_range_over_the_middle_atoms_eV": 0.21, "barrier_definition": "The bulk's HSE06 conduction edge, lined up on the electrostatic potential at the slab's middle atoms, less the slab's r²SCAN+rVV10 Fermi level. The range is the span of those atoms' line-ups. That span is between single sites of a thin, relaxed slab, and isn't the mean's error. In 173 test designs the innermost atoms alone moved the mean by at most about 0.25 eV.", "bulk_HSE06_and_r2SCAN_edges_seconds_on_16_CPUs": 309, "crystals": ["LaScO₃ is indexed in Pnma, with a = 5.776 Å, b = 8.071 Å, c = 5.665 Å, as DFT relaxed it. It started from the Crystallography Open Database's entry 1532823, which PET-MAD relaxed first."], "structure_relaxed_by_PET_MAD": {"cell_angstrom": [[-8.071, 5.665, 0.0], [-8.071, -5.665, 0.0], [0.0, 0.0, 30.843]], "elements": ["O", "O", "O", "O", "La", "La", "O", "O", "Sc", "Sc", "Sc", "Sc", "O", "O", "La", "La", "O", "O", "O", "O", "O", "O", "O", "O", "La", "La", "O", "O", "Sc", "Sc", "Sc", "Sc", "O", "O", "La", "La", "O", "O", "O", "O", "O", "O", "O", "O", "La", "La", "O", "O", "Sc", "Sc", "Sc", "Sc", "O", "O", "La", "La", "O", "O", "O", "O", "O", "O", "O", "O", "La", "La", "O", "O", "Sc", "Sc", "Sc", "Sc", "O", "O", "La", "La", "O", "O", "O", "O", "Ce", "Ce", "Ce", "Ce", "Ce", "Ce", "Ce", "Ce", "Ce", "Ce", "Ce", "Ce", "Ce", "Ce", "Ce", "Ce", "Ce", "Ce", "Ce", "Ce", "Ce", "Ce", "Ce", "Ce", "Ce", "Ce", "Ce", "Ce", "Ce", "Ce", "Ce", "Ce", "Ce", "Ce", "Ce", "Ce"], "positions_angstrom": [[-4.155, 0.891, 5.501], [-12.227, 0.891, 5.501], [-7.952, 0.891, 5.5], [-7.952, -4.773, 5.5], [-10.09, 0.109, 6.211], [-2.018, 0.109, 6.211], [-6.054, 3.338, 6.114], [-6.054, -2.327, 6.114], [-7.97, -2.997, 6.434], [-7.97, 2.668, 6.434], [-4.138, 2.668, 6.433], [-12.209, 2.668, 6.433], [-10.09, -3.208, 6.499], [-10.09, 2.457, 6.499], [-6.055, -0.03, 6.536], [-14.126, -0.03, 6.536], [-11.725, -1.199, 7.526], [-3.653, -1.199, 7.526], [-8.454, -1.199, 7.526], [-8.454, 4.466, 7.526], [-4.447, 1.719, 8.154], [-12.518, 1.719, 8.154], [-7.659, 1.718, 8.153], [-7.659, -3.947, 8.153], [-10.09, -2.731, 8.971], [-10.09, 2.933, 8.971], [-14.125, -0.566, 9.076], [-6.054, -0.566, 9.076], [-8.049, 5.636, 9.234], [-8.049, -0.029, 9.234], [-4.059, -0.029, 9.233], [-12.13, -0.029, 9.233], [-2.018, 0.529, 9.326], [-10.09, 0.529, 9.326], [-6.054, 2.774, 9.602], [-6.054, -2.891, 9.602], [-11.69, -1.675, 10.446], [-3.618, -1.675, 10.446], [-8.489, -1.675, 10.446], [-8.489, 3.99, 10.446], [-4.421, 1.142, 11.017], [-12.492, 1.137, 11.03], [-7.662, 1.141, 11.022], [-7.676, -4.539, 11.026], [-10.114, -0.057, 11.822], [-2.01, -0.05, 11.824], [-6.062, 3.381, 12.075], [-6.052, -2.334, 12.132], [-8.122, -2.84, 12.137], [-8.101, 2.834, 12.16], [-4.012, 2.85, 12.168], [-12.054, 2.834, 12.164], [-10.108, -3.385, 12.397], [-10.079, 2.262, 12.399], [-6.026, 0.072, 12.357], [-14.093, 0.066, 12.409], [-11.741, -1.08, 13.31], [-3.588, -1.14, 13.348], [-8.528, -1.169, 13.355], [-8.533, 4.488, 13.417], [-4.438, 1.689, 13.898], [-12.394, 1.715, 13.953], [-7.688, 1.73, 13.921], [-7.775, -3.973, 13.901], [-10.062, -2.739, 14.837], [-10.06, 2.852, 14.854], [-14.167, -0.325, 14.996], [-6.038, -0.454, 14.863], [-8.172, 5.682, 15.045], [-8.065, 0.018, 14.947], [-4.017, -0.014, 14.998], [-12.068, 0.01, 15.105], [-2.073, 0.55, 15.324], [-10.051, 0.458, 15.317], [-6.004, 2.928, 15.193], [-6.088, -2.832, 15.052], [-11.902, -1.854, 15.949], [-3.743, -1.735, 16.255], [-8.137, -1.674, 16.29], [-8.407, 4.086, 16.431], [-2.16, -0.284, 17.68], [-4.717, 1.416, 18.68], [-6.257, -0.517, 17.664], [-8.329, -3.169, 18.204], [-8.074, 2.528, 18.278], [-9.543, 0.084, 17.721], [-11.954, -1.608, 18.225], [-4.006, -3.165, 18.11], [-14.671, 0.028, 17.959], [0.096, -0.126, 20.358], [-2.714, 1.796, 20.747], [-4.378, -0.868, 20.5], [-6.42, -3.022, 20.234], [-5.406, 3.91, 20.489], [-7.262, 1.22, 20.499], [-9.019, -0.945, 20.136], [-9.982, 3.191, 20.47], [-11.764, 0.91, 20.247], [-2.278, -0.324, 23.032], [-4.968, 1.565, 23.032], [-6.762, -0.953, 23.032], [-8.556, -3.47, 23.032], [-7.659, 3.453, 23.032], [-9.452, 0.935, 23.032], [-11.246, -1.582, 23.032], [-4.072, -2.841, 23.032], [-13.936, 0.306, 23.032], [-0.036, -0.009, 25.343], [-2.726, 1.879, 25.343], [-4.52, -0.638, 25.343], [-6.314, -3.156, 25.343], [-5.417, 3.768, 25.343], [-7.21, 1.25, 25.343], [-9.004, -1.268, 25.343], [-9.901, 3.138, 25.343], [-11.694, 0.62, 25.343]]}, "structure_relaxed_by_DFT": {"cell_angstrom": [[-8.071, 5.665, 0.0], [-8.071, -5.665, 0.0], [0.0, 0.0, 30.843]], "elements": ["O", "O", "O", "O", "La", "La", "O", "O", "Sc", "Sc", "Sc", "Sc", "O", "O", "La", "La", "O", "O", "O", "O", "O", "O", "O", "O", "La", "La", "O", "O", "Sc", "Sc", "Sc", "Sc", "O", "O", "La", "La", "O", "O", "O", "O", "O", "O", "O", "O", "La", "La", "O", "O", "Sc", "Sc", "Sc", "Sc", "O", "O", "La", "La", "O", "O", "O", "O", "O", "O", "O", "O", "La", "La", "O", "O", "Sc", "Sc", "Sc", "Sc", "O", "O", "La", "La", "O", "O", "O", "O", "Ce", "Ce", "Ce", "Ce", "Ce", "Ce", "Ce", "Ce", "Ce", "Ce", "Ce", "Ce", "Ce", "Ce", "Ce", "Ce", "Ce", "Ce", "Ce", "Ce", "Ce", "Ce", "Ce", "Ce", "Ce", "Ce", "Ce", "Ce", "Ce", "Ce", "Ce", "Ce", "Ce", "Ce", "Ce", "Ce"], "positions_angstrom": [[-4.155, 0.891, 5.501], [-12.227, 0.891, 5.501], [-7.952, 0.891, 5.5], [-7.952, -4.773, 5.5], [-10.09, 0.109, 6.211], [-2.018, 0.109, 6.211], [-6.054, 3.338, 6.114], [-6.054, -2.327, 6.114], [-7.97, -2.997, 6.434], [-7.97, 2.668, 6.434], [-4.138, 2.668, 6.433], [-12.209, 2.668, 6.433], [-10.09, -3.208, 6.499], [-10.09, 2.457, 6.499], [-6.055, -0.03, 6.536], [-14.126, -0.03, 6.536], [-11.725, -1.199, 7.526], [-3.653, -1.199, 7.526], [-8.454, -1.199, 7.526], [-8.454, 4.466, 7.526], [-4.447, 1.719, 8.154], [-12.518, 1.719, 8.154], [-7.659, 1.718, 8.153], [-7.659, -3.947, 8.153], [-10.09, -2.731, 8.971], [-10.09, 2.933, 8.971], [-14.125, -0.566, 9.076], [-6.054, -0.566, 9.076], [-8.049, 5.636, 9.234], [-8.049, -0.029, 9.234], [-4.059, -0.029, 9.233], [-12.13, -0.029, 9.233], [-2.018, 0.529, 9.326], [-10.09, 0.529, 9.326], [-6.054, 2.774, 9.602], [-6.054, -2.891, 9.602], [-11.69, -1.675, 10.446], [-3.618, -1.675, 10.446], [-8.489, -1.675, 10.446], [-8.489, 3.99, 10.446], [-4.43, 1.144, 10.991], [-12.511, 1.142, 10.993], [-7.658, 1.138, 10.982], [-7.676, -4.532, 10.996], [-10.117, -0.063, 11.84], [-2.021, -0.059, 11.851], [-6.058, 3.375, 12.022], [-6.062, -2.31, 12.022], [-8.114, -2.841, 12.166], [-8.093, 2.806, 12.165], [-4.013, 2.83, 12.191], [-12.082, 2.828, 12.184], [-10.106, -3.395, 12.371], [-10.086, 2.267, 12.364], [-6.03, 0.06, 12.402], [-14.106, 0.067, 12.421], [-11.81, -1.051, 13.241], [-3.631, -1.129, 13.299], [-8.535, -1.16, 13.32], [-8.463, 4.5, 13.336], [-4.439, 1.658, 13.894], [-12.458, 1.728, 13.912], [-7.653, 1.674, 13.867], [-7.739, -3.968, 13.883], [-10.05, -2.857, 14.947], [-10.073, 2.869, 14.886], [-14.15, -0.256, 15.052], [-6.066, -0.529, 14.886], [-8.156, 5.651, 14.982], [-8.092, -0.028, 14.94], [-4.038, -0.075, 15.023], [-12.049, 0.003, 15.02], [-2.069, 0.428, 15.224], [-10.067, 0.518, 15.252], [-6.001, 2.909, 15.199], [-6.099, -2.92, 15.255], [-11.882, -1.822, 15.914], [-3.772, -1.773, 16.249], [-8.258, -1.6, 16.344], [-8.328, 4.088, 16.329], [-2.013, -0.275, 17.697], [-4.758, 1.532, 18.54], [-6.259, -0.382, 17.647], [-8.6, -2.994, 18.445], [-7.741, 2.784, 18.252], [-9.717, 0.154, 17.675], [-12.076, -1.416, 18.208], [-4.025, -3.079, 18.268], [-14.488, 0.128, 17.786], [0.277, -0.028, 20.158], [-2.352, 1.856, 20.494], [-4.401, -0.585, 20.517], [-6.572, -2.827, 20.516], [-5.217, 3.804, 20.687], [-7.233, 1.294, 20.56], [-9.178, -0.646, 20.126], [-9.789, 3.128, 20.483], [-12.021, 0.957, 20.432], [-2.232, -0.23, 22.886], [-4.922, 1.658, 22.886], [-6.716, -0.86, 22.886], [-8.51, -3.377, 22.886], [-7.613, 3.546, 22.886], [-9.406, 1.029, 22.886], [-11.2, -1.489, 22.886], [-4.025, -2.748, 22.886], [-13.89, 0.399, 22.886], [0.01, 0.084, 25.196], [-2.68, 1.973, 25.196], [-4.474, -0.545, 25.196], [-6.268, -3.062, 25.196], [-5.371, 3.861, 25.196], [-7.164, 1.343, 25.196], [-8.958, -1.174, 25.196], [-9.855, 3.232, 25.196], [-11.648, 0.714, 25.196]]}, "notes_on_the_results": {"warnings": ["The first layer's atoms have moved sideways against one another by 0.6 Å in rms, so that layer has turned or rearranged under the rest of the film, and the results are for that structure. In PET-MAD this placing takes 1.50 J/m² to part, against a median of 1.48 for all 16.", "The ceramic's top, from which the height is taken, is at its highest O, and 0.43 Å above the bare face's. Of the atoms in its outer 1 Å, 4 of 8 O have risen by 0.13 to 0.43 Å. The rest have kept their heights within 0.1 Å.", "Relaxed from where they part, the two sides would give 1.73 J/m². The work to part is less, since a side lies lower when it's relaxed as it was first made."]}, "run_times": ["search of a film's placings with PET-MAD (116 atoms): 149 s on 16 vCPUs (AMD EPYC).", "r²SCAN+rVV10 relaxation of a slab, 8 runs (36 to 116 atoms): 3,436 to 8,746 s each on 16 vCPUs (AMD EPYC, Intel Xeon).", "r²SCAN+rVV10 relaxation of a slab, 2 runs (80 atoms): 63 to 508 s each on 16 vCPUs (AMD EPYC, Intel Xeon).", "r²SCAN+rVV10 levels of a slab (116 atoms): 999 s on 16 vCPUs (AMD EPYC)."]}